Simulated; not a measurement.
{"material": "I4/mmm NbPd₃(001) on Fm-3m InTe(100)", "family": "joints between two conductors", "design": {"substrate": "InTe", "film": "NbPd3", "fit": 1}, "method": "One abrupt interface between two stoichiometric slabs in vacuum, at 0 K, with the film strained to the substrate. Indices are on the axes of each space group's standard setting. Each crystal was relaxed beforehand in r²SCAN+rVV10 in VASP. The learned potential PET-MAD ranked its faces and endings, and with D3 chose the arrangement, and but for magnetic metals and some other magnets set the film's thinning and inner displacements and each slab's far face, which DFT holds as they are. r²SCAN+rVV10 in our DFT code (PAW, 480 eV, dipole correction) relaxed up to 6 Å on each side of the interface, and the same atoms of each slab alone, for up to three pairs of endings. The values are those of the pair with the highest work of separation less the cost of its two cuts, which is the potential's less what the bare slabs gain in DFT.", "check_against_measurements": {"summary": "The works were compared with published values for 30 pairs. The 6 pairs of solid elements, whose values rest on estimated surface energies, were 0.27 J/m² off (root mean square), but the 24 of a metal on a carbide, nitride or boride, mostly measured as liquid drops and then raised by 28% (the median by which the solid metals' calculated surface energies exceed their liquids' measured surface tensions), were 1.3 J/m² too high on average, and their differences hardly beat predicting none (1.15 against 1.26 J/m²). The work functions of 41 faces, nearly all of elements, were 0.31 eV off, and 0.11 eV too low on average. Works between other compounds, and the distance, are unchecked. About a fifth of the library was added after this comparison: most of its magnets, ordered alloys and semimetals, every crystal of over 24 atoms, and those with Pr, Nd or a noble gas.", "properties": {"work of separation": {"bar": "missed, with an error in a change of 1.18 J/m², against a bar of 0.45 and 1.44 for predicting no change", "least_change_taken_as_resolved": "1.45 J/m²"}, "contact potential": {"bar": "missed, with an error in a change of 0.41 eV, against a bar of 0.30 and 0.82 for predicting no change", "least_change_taken_as_resolved": "0.45 eV"}}}, "warnings": ["Nothing tests how far the two crystals would react in time, or whether this interface could be grown. Other faces, endings or oxygen contents can give very different values."], "substrate": {"formula": "InTe", "space_group": "Fm-3m", "lattice_lengths_A": [6.197, 6.197, 6.197], "face": "(100)", "cells_in_the_ending": 1, "outer_planes_before_relaxing": "InTe, InTe at 3.1 Å", "on_the_relaxed_bare_face": "each element's outermost atom lies at a depth of 0.0 Å for Te and 0.1 Å for In", "bare_work_function_eV": 4.39}, "film": {"formula": "NbPd3", "space_group": "I4/mmm", "lattice_lengths_A": [3.896, 3.896, 7.995], "face": "(001)", "cells_in_the_ending": 1, "outer_planes_before_relaxing": "NbPd, Pd₂ at 2.0 Å", "on_the_relaxed_bare_face": "each element's outermost atom lies at a depth of 0.0 Å for Pd and 0.1 Å for Nb", "note": "The lattice lengths are the unstrained crystal's, and the bare levels the strained film's.", "bare_work_function_eV": 4.77}, "fit": "5 cells of NbPd₃(001) on 4 of InTe(100), with [2-10] along [011], in 76.8 Å² and 92 atoms; the film is strained by +0.6% and +0.6% in the plane and −0.5% along its normal", "values": {"work_of_separation_J_per_m2": 2.26, "shortest_distance_across_A": 2.6, "contact_potential_eV": 0.37}, "standard_errors": {}, "definitions": {"work_of_separation_J_per_m2": "The energy to part the interface into two relaxed slabs, with the film still strained.", "shortest_distance_across_A": "The shortest distance between an atom of the substrate and one of the film.", "contact_potential_eV": "The film's work function less the substrate's, on the bare faces that join."}, "search": ["the learned potential PET-MAD, with D3's dispersion, relaxed 32 placings of 2 pairs of endings, and has a work of separation of 2.27 J/m² for this one", "InTe ends, before relaxing and in one cell of its face, in InTe, InTe at 3.1 Å", "NbPd₃ ends, before relaxing and in one cell of its face, in NbPd, Pd₂ at 2.0 Å"], "other_endings": ["in the same DFT with NbPd₃ ending in Pd₂, NbPd at 2.0 Å, which ranks 0.42 J/m² behind: contact potential +0.01 eV and work of separation 1.84 J/m², with a bare work function of 4.40 eV for NbPd₃ and Pd–In nearest across (its joined cell's furthest atom, of In, moved 0.47 Å)"], "bonding": "shortest distance across 2.60 Å (Pd–Te, the film's atom first); contacts within 1.17 times their covalent radii and 0.7 Å of both atoms' shortest: Pd–Te 9.1 per nm² at 2.60–3.17 Å, Pd–In 7.8 per nm² at 2.68–3.14 Å, Nb–Te 9.1 per nm² at 2.74–3.13 Å, Nb–In 7.8 per nm² at 2.91–3.27 Å", "structure": {"cell_A": [[8.765, 0.0, 0.0], [0.0, 8.765, 0.0], [0.0, 0.0, 34.56]], "symbols": "In Te In Te In Te In Te In Te In Te In Te In Te In Te In Te In Te In Te In Te In Te In Te In Te Pd Pd Nb Pd Pd Pd Nb Pd Pd Pd Nb Pd Pd Pd Nb Pd Pd Pd Nb Pd Pd Pd Nb Pd Pd Pd Nb Pd Pd Pd Nb Pd Pd Pd Nb Pd Pd Pd Nb Pd Pd Pd Nb Pd Pd Pd Nb Pd Pd Pd Nb Pd Pd Pd Nb Pd Pd Pd Nb Pd", "substrate_atoms": 32, "positions_from_the_learned_potential_A": [[2.19, 2.18, 6.79], [8.76, 8.76, 6.5], [0.0, 8.76, 9.62], [2.19, 2.19, 9.8], [2.26, 2.18, 12.85], [0.0, 0.06, 12.87], [0.07, 0.53, 15.74], [2.54, 2.47, 16.15], [2.19, 6.56, 6.79], [8.76, 4.38, 6.5], [0.0, 4.38, 9.62], [2.19, 6.57, 9.8], [2.1, 6.55, 12.81], [8.73, 4.28, 13.05], [8.53, 3.96, 15.95], [1.7, 6.41, 16.03], [6.57, 2.18, 6.79], [4.38, 8.76, 6.5], [4.38, 8.76, 9.62], [6.57, 2.19, 9.8], [6.49, 2.17, 12.76], [4.34, 8.67, 13.07], [4.16, 8.32, 15.98], [6.22, 2.07, 15.82], [6.57, 6.56, 6.79], [4.38, 4.38, 6.5], [4.38, 4.38, 9.62], [6.57, 6.57, 9.8], [6.63, 6.57, 12.86], [4.37, 4.45, 12.94], [4.49, 4.88, 15.84], [6.96, 6.88, 16.21], [0.01, 3.62, 28.06], [2.64, 2.74, 28.06], [1.76, 4.5, 26.22], [0.88, 1.87, 26.2], [2.63, 2.74, 24.2], [0.0, 3.62, 24.2], [0.87, 1.86, 22.23], [1.75, 4.5, 22.24], [0.03, 3.6, 20.23], [2.61, 2.76, 20.25], [1.75, 4.49, 18.21], [0.77, 1.79, 18.11], [1.76, 0.11, 28.06], [4.39, 8.0, 28.06], [3.51, 0.99, 26.22], [2.63, 7.12, 26.2], [4.39, 8.0, 24.2], [1.76, 0.11, 24.2], [2.64, 7.13, 22.23], [3.5, 1.0, 22.22], [1.75, 0.12, 20.23], [4.43, 8.02, 20.26], [3.51, 1.05, 18.38], [2.75, 7.23, 18.25], [5.26, 1.87, 28.06], [7.89, 0.99, 28.06], [7.02, 2.74, 26.22], [6.14, 0.11, 26.2], [7.89, 0.99, 24.2], [5.26, 1.86, 24.2], [6.16, 0.11, 22.24], [7.03, 2.73, 22.22], [5.27, 1.87, 20.25], [7.88, 0.95, 20.18], [6.99, 2.74, 18.38], [6.08, 0.18, 18.02], [7.02, 7.12, 28.06], [0.88, 6.25, 28.06], [0.01, 8.0, 26.22], [7.89, 5.37, 26.2], [0.88, 6.25, 24.2], [7.02, 7.12, 24.2], [7.89, 5.37, 22.23], [0.01, 8.0, 22.21], [7.03, 7.12, 20.21], [0.88, 6.23, 20.23], [0.06, 7.86, 18.24], [7.82, 5.26, 18.21], [3.51, 5.37, 28.06], [6.14, 4.49, 28.06], [5.27, 6.25, 26.22], [4.38, 3.62, 26.2], [6.14, 4.49, 24.2], [3.51, 5.37, 24.2], [4.38, 3.62, 22.24], [5.26, 6.25, 22.23], [3.48, 5.38, 20.26], [6.14, 4.51, 20.28], [5.24, 6.25, 18.35], [4.4, 3.69, 18.27]], "relaxed_positions_A": [[2.19, 2.18, 6.79], [8.76, 8.76, 6.5], [0.0, 8.76, 9.62], [2.19, 2.19, 9.8], [2.3, 2.13, 12.94], [0.05, 0.02, 12.85], [0.03, 0.61, 15.79], [2.55, 2.5, 16.22], [2.19, 6.56, 6.79], [8.76, 4.38, 6.5], [0.0, 4.38, 9.62], [2.19, 6.57, 9.8], [2.11, 6.5, 12.86], [8.78, 4.19, 13.13], [8.52, 3.86, 16.01], [1.57, 6.39, 16.06], [6.57, 2.18, 6.79], [4.38, 8.76, 6.5], [4.38, 8.76, 9.62], [6.57, 2.19, 9.8], [6.5, 2.11, 12.86], [4.34, 8.59, 13.14], [4.08, 8.23, 16.03], [6.04, 1.99, 16.0], [6.57, 6.56, 6.79], [4.38, 4.38, 6.5], [4.38, 4.38, 9.62], [6.57, 6.57, 9.8], [6.69, 6.54, 12.97], [4.39, 4.41, 12.99], [4.36, 5.05, 15.84], [6.96, 6.95, 16.32], [0.02, 3.63, 28.07], [2.65, 2.75, 28.07], [1.77, 4.51, 26.24], [0.89, 1.88, 26.22], [2.65, 2.75, 24.22], [0.02, 3.63, 24.22], [0.89, 1.87, 22.27], [1.77, 4.5, 22.27], [0.05, 3.64, 20.28], [2.65, 2.78, 20.27], [1.79, 4.5, 18.27], [0.81, 1.83, 18.16], [1.77, 0.12, 28.07], [4.4, 8.01, 28.07], [3.53, 1.0, 26.24], [2.65, 7.13, 26.22], [4.4, 8.01, 24.22], [1.77, 0.12, 24.22], [2.64, 7.14, 22.27], [3.53, 1.0, 22.25], [1.77, 0.14, 20.26], [4.42, 8.01, 20.28], [3.52, 1.03, 18.41], [2.72, 7.21, 18.25], [5.28, 1.88, 28.07], [7.91, 1.0, 28.07], [7.03, 2.75, 26.24], [6.15, 0.12, 26.22], [7.91, 1.0, 24.22], [5.28, 1.87, 24.22], [6.16, 0.12, 22.28], [7.04, 2.75, 22.24], [5.28, 1.88, 20.25], [7.89, 0.98, 20.23], [7.05, 2.78, 18.41], [6.1, 0.14, 18.09], [7.03, 7.13, 28.07], [0.9, 6.26, 28.07], [0.02, 8.01, 26.24], [7.9, 5.38, 26.22], [0.9, 6.26, 24.22], [7.03, 7.13, 24.22], [7.9, 5.38, 22.26], [0.02, 8.01, 22.24], [7.03, 7.13, 20.24], [0.9, 6.24, 20.26], [0.05, 7.94, 18.32], [7.87, 5.3, 18.18], [3.53, 5.38, 28.07], [6.15, 4.5, 28.07], [5.28, 6.26, 26.24], [4.4, 3.63, 26.22], [6.15, 4.5, 24.22], [3.52, 5.38, 24.22], [4.4, 3.63, 22.28], [5.28, 6.26, 22.25], [3.49, 5.37, 20.29], [6.14, 4.51, 20.27], [5.22, 6.25, 18.37], [4.41, 3.65, 18.16]], "largest_force_eV_per_A": 0.056}, "run_times": ["structure search with the learned potential PET-MAD and D3 (92 atoms): 129 s on 16 vCPUs (AMD EPYC).", "r²SCAN+rVV10 relaxation of a slab in our DFT code, 5 runs (32 to 92 atoms): 38 to 168 s each on 16 vCPUs (AMD EPYC).", "r²SCAN+rVV10 single point of a slab in our DFT code, 5 runs (32 to 92 atoms): 33 to 216 s each on 16 vCPUs (AMD EPYC)."]}